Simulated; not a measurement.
{"film": "amorphous InGaZnO₄", "defect": "one H in an oxygen vacancy", "method": "Plane-wave PAW DFT in VASP 6.6.1, with the potentials In_d, Ga_d_GW, Zn, O and H, at 450 eV, in a periodic amorphous cell of about 72 metal atoms, made self-consistent at the one k-point (¼, ¼, ¼). Each run begins with a rough one in PBEsol, which in a charged cell gives a BRMIX warning, as it starts from neutral atoms. Every run is a single point at a structure that r²SCAN relaxed in our DFT code, in a cell that a learned potential had quenched. A defect's structure is a minimum from a search about one site. It needn't be the lowest there, nor its charge the stable one. The cell has one defect for about 100 O, and a uniform background cancels any charge. Its O are matched to the perfect film's by the least movement, which also names any vacant site, and a distance from the defect is from the nearest of that site and its H. r²SCAN and LAK are meta-GGAs, and HSE06 is a screened hybrid. A shift is a core electron's binding energy, as XPS sees it, less its element's mean in the perfect cell. An initial-state shift has no hole, and is that of the depth of r²SCAN's 1s level, for the metals too. A shift with the hole comes from the cost in total energy of taking an electron from one atom's O 1s, In 3d, Ga 2p or Zn 2p shell and out of the cell, while the valence electrons relax, without spin, and the atoms and the other core electrons are held. That cost less the 1s level's depth is set against its mean over eight O, or two atoms of that metal, drawn at random from the perfect cell, and the difference is added to the initial-state shift. A defect's cell is aligned with the perfect one on the levels of the half of the atoms that lie furthest from the defect. The atoms described are any hydroxyl's O, the nearest metal to any H on metal and, where electrons are trapped, the nearby metal or pair of metals whose spheres gain most s electrons in r²SCAN. Beside an H, those must also match the metals that hold the electrons in our DFT code. If that leaves no O or no metal, the most changed one is added, which is that within 4 Å whose 1s level the defect moves most, up or down. In, Ga and Zn count as bonded to O within 2.65, 2.35 and 2.5 Å, and to H within 2.45, 2.2 and 2.25, and H to O within 1.3.", "film's_making": "The film is modelled by 8 cubic, periodic and stoichiometric cells of 168 atoms, with no surface and no hydrogen of their own. A learned potential cooled each from a melt, at 10 K/ps from 1,900 to 700 K, at no pressure. r²SCAN relaxed the cells to zero pressure, though a cube keeps a shear stress of about 1 GPa, and aged them: it put a vacancy (neutral, and +2) or a proton at each O, or a hydride beside each metal atom, relaxed, undid that and relaxed again, and kept any form that was over 0.04 eV lower with no O–O or metal–metal bond. A wider search can still find lower ones. A sputtered or ALD film isn't made so, and its structure may differ.", "known_errors": "An initial-state shift can have the wrong sign beside a defect: in our first 450 or so defects, r²SCAN's hole added 0.4 to 1.0 eV at a hydroxyl, and took 0.3 to 1.0 eV from a metal with trapped electrons, 0.2 ± 0.1 from a hydride's metal and 0.1 ± 0.2 from an O beside a vacancy. Beside a charged defect that was alone, with no free carriers, the shifts would be roughly 0.2 eV higher for each positive charge and lower for each negative one, which can be 100% of them, and that isn't added. The few drawn atoms leave the zero of the shifts with a hole unsure by about 0.04 eV, or 8% of a shift of 0.5 eV. In five defects' cells, a cutoff of 600 eV or four k-points moved r²SCAN's shifts by at most 0.01 eV, or 2% of their mean size. Between gases, such shifts were within about 5% of those of PySCF with all electrons, though each metal had only two or three gases. No larger cell was tried, and no second code has repeated a film.", "lab_check": "Against hydroxyls' measured O 1s shifts in eight crystalline hydroxides and oxyhydroxides, r²SCAN's were 14% (0.16 eV) off on average, mostly too small, which passes our bar of 25%. LAK's and HSE06's were 12% off. In amorphous InGaZnO₄, ZnGa₂O₄ and ZnAl₂O₄, seven separations of O 1s from a metal's line, less the same in that metal's own oxide, were 92% (0.23 eV) off in r²SCAN, which misses that bar, though the sources themselves scatter by 0.1 to 0.3 eV. The shifts of metal–metal bonds in GaSe and InSe had the right sign and were 33% too small, but are too few for a test. No shift at a vacancy or a hydride was checked.", "series": "XPS shifts: single H atoms in oxygen vacancies in amorphous InGaZnO₄", "cell": {"name": "cell 8, site 160", "atoms_with_no_defect": "In24 Ga24 Zn24 O96", "side_Å": 12.92, "film's_density_g/cm³": 5.84}, "charge": "−1", "hydrogen_is": "H on metal", "metals_about_the_vacant_site_in_the_perfect_film": "InZn3", "atoms_within_4_Å_of_the_defect_or_described_below,_by_their_numbers_in_this_cell,_xyz_in_Å": "the vacant site: 0.18 0.21 0.18; H 167: 0.00 0.00 0.00; Zn 50: -1.42 0.19 0.84; Zn 58: 0.19 0.58 -1.64; Zn 53: 0.76 2.70 0.13; O 103: -0.61 2.38 -1.12; O 77: -1.74 -1.87 0.85; O 141: 1.33 -2.42 -0.99; O 164: 2.04 0.16 -2.10; O 105: 1.77 2.12 1.83; In 9: 0.34 -2.84 0.84; O 92: -1.61 1.16 2.51; O 159: -3.09 0.66 0.07; Ga 42: 2.76 -1.27 -1.16; O 107: 0.62 -0.78 3.28; O 135: -0.95 0.36 -3.21; Zn 60: -2.43 -2.30 -0.95; O 130: -1.20 -2.23 -2.42; O 82: 3.72 -0.14 -0.01; O 149: 2.43 3.00 -0.90; Zn 54: 2.13 0.81 3.33; Ga 47: -0.61 0.41 3.85; O 165: 2.17 -2.73 1.82; Ga 45: 0.55 -2.94 -2.60; Zn 61: -0.15 -5.13 1.71", "about_this_form": ["A wider search in r²SCAN has since found a lower form at this site and charge.", "Its H is bonded as at charge +1, and metals nearby trap the two further electrons. Except in Ga-rich films with no In, such forms nearly always lie over their site's form at +1 in HSE06, even with the Fermi level at the conduction edge."], "atoms": [{"line": "O 1s of atom 165", "is": "the most changed O within 4 Å", "neighbours_(and_how_many_O_each_metal_has)": "Ga at 1.85 Å (4 O), In at 2.08 Å (3 O), In at 2.26 Å (6 O)", "from_the_defect_Å": 3.91, "in_the_perfect_film": "Ga at 1.92 Å (4 O), Zn at 1.93 Å (4 O), In at 2.10 Å (6 O)", "moved_from_there_Å": 1.3, "initial-state_shift_in_r²SCAN_eV": -0.68, "of_which_the_change_from_the_perfect_film_eV": -0.79, "shift_with_the_hole_eV": {"r²SCAN": -0.98, "LAK": -1.01, "HSE06": -1.03}}, {"line": "Zn 2p of atom 50", "is": "the nearest metal to an H on metal", "neighbours": "O at 1.89, 1.94 and 2.08 Å; H at 1.66 Å; nearest metal Zn at 2.98 Å", "from_the_defect_Å": 1.66, "in_the_perfect_film": "O at 1.87, 1.92, 1.94 and 2.13 Å; nearest metal Zn at 3.05 Å", "moved_from_there_Å": 0.21, "initial-state_shift_in_r²SCAN_eV": 0.3, "of_which_the_change_from_the_perfect_film_eV": 0.73, "shift_with_the_hole_eV": {"r²SCAN": -0.01, "LAK": -0.05, "HSE06": 0.0}}, {"line": "In 3d of atom 9", "is": "a metal with a share of the trapped electrons", "neighbours": "O at 2.08, 2.12 and 2.30 Å; nearest metal Zn at 2.50 Å", "from_the_defect_Å": 2.98, "in_the_perfect_film": "O at 2.09, 2.10, 2.22, 2.22, 2.24 and 2.51 Å; nearest metal Ga at 2.96 Å", "moved_from_there_Å": 1.35, "s_electrons_gained_in_r²SCAN": 0.22, "initial-state_shift_in_r²SCAN_eV": 0.28, "of_which_the_change_from_the_perfect_film_eV": 0.4, "shift_with_the_hole_eV": {"r²SCAN": -0.13, "LAK": -0.19, "HSE06": -0.15}}, {"line": "Zn 2p of atom 61", "is": "a metal with a share of the trapped electrons", "neighbours": "O at 2.02, 2.02 and 2.03 Å; nearest metal In at 2.50 Å", "from_the_defect_Å": 5.41, "in_the_perfect_film": "O at 1.93, 1.99, 2.03 and 2.05 Å; nearest metal Ga at 2.82 Å", "moved_from_there_Å": 0.2, "s_electrons_gained_in_r²SCAN": 0.1, "initial-state_shift_in_r²SCAN_eV": 0.83, "of_which_the_change_from_the_perfect_film_eV": 0.33, "shift_with_the_hole_eV": {"r²SCAN": 0.23, "LAK": 0.19, "HSE06": 0.19}}], "other_atoms_within_4_Å": {"columns": "the atom (and its neighbours), its distance from the defect in Å, its initial-state shift in r²SCAN, and the change in that from the perfect film, in eV", "rows": ["Zn 58 (3 O and 1 H, was 4 O) 1.75 0.44 0.49", "Zn 53 (4 O, was 5 O) 2.56 0.34 0.36", "O 103 (InZn3) 2.65 -0.06 0.43", "O 77 (InGaZn2) 2.69 0.71 0.21", "O 141 (InGa2) 2.93 0.32 0.56", "O 164 (GaZn2) 2.93 -0.43 -0.09", "O 105 (InGaZn2) 2.98 0.34 0.18", "O 92 (InGaZn) 3.08 -0.19 0.09", "O 159 (InZn2) 3.16 -0.71 -0.02", "Ga 42 (4 O) 3.25 0.00 0.36", "O 107 (InGaZn, was In2Ga) 3.28 -0.52 -0.55", "O 135 (Ga2Zn) 3.37 0.13 0.05", "Zn 60 (4 O) 3.48 0.29 0.08", "O 130 (Ga2Zn) 3.50 0.15 0.11", "O 82 (InGaZn2, was In2Ga) 3.56 -0.26 0.30", "O 149 (InZn3) 3.74 0.15 0.05", "Zn 54 (5 O, was 4 O) 3.75 -0.07 -0.14", "Ga 47 (4 O) 3.76 -0.27 -0.16", "Ga 45 (4 O) 3.96 -0.30 0.26"]}, "initial-state_shifts_in_r²SCAN_of_the_cell's_95_O": {"mean_change_from_the_perfect_film_of_the_13_within_4_Å_eV": 0.04, "greatest_eV": {"here": 1.03, "at_the_same_sites_in_the_perfect_film": 0.99}, "number_over_+0.8_eV": {"here": 1, "at_the_same_sites_in_the_perfect_film": 1}}, "rough_addition_to_the_shifts_beside_the_defect_if_it_were_alone,_with_no_background_or_free_carriers,_as_a_point_charge_in_the_film's_calculated_static_permittivity_eV": -0.2, "mean_seconds_for_one_hole_on_16_vCPUs,_with_the_last_two_starting_from_r²SCAN's_orbitals": {"the start in PBEsol": 244, "r²SCAN": 440, "LAK": 521, "HSE06": 2839}, "run_times": ["r²SCAN ground state, with core levels and field gradients, in VASP, 2 runs (168 atoms): 492 to 536 s each on 16 vCPUs (AMD EPYC).", "single points with a core hole in r²SCAN, then LAK, then HSE06, in VASP, 4 runs (168 atoms): 3,492 to 4,576 s each on 16 vCPUs (AMD EPYC, Intel Xeon).", "LAK ground state, with core levels and field gradients, in VASP (168 atoms): 616 s on 16 vCPUs (AMD EPYC).", "HSE06 ground state, with core levels and field gradients, in VASP (168 atoms): 2,944 s on 16 vCPUs (Intel Xeon)."]}